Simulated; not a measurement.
{"formula": "Al2SbAs", "space_group": "I-42d", "property": "vacancy", "of": {"defect": "As vacancy", "charge": 0}, "method": {"name": "r²SCAN+rVV10 supercell, relaxed in a fixed cell", "program": "dft", "known_error": "In 25 pure metals the vacancy's energy was 0.3 eV from the measured one on average and up to 1.1 eV off, and five vacancies other than O's in compounds with a gap were 0.2 to 1.1 eV too low; no alloy or metallic compound was checked, and of magnetic compounds only two oxides, whose O vacancies were 0.3 and 0.9 eV too high."}, "notes": ["It is in a supercell of 64 atoms that repeats every 11.8 Å.", "In the compound the chemical potential of As is at most its element's, and wherever it is lower, the vacancy costs less by as much.", "Only the neutral defect was calculated, though in a crystal with a gap a charged one may cost less.", "The values leave out spin–orbit coupling.", "The remaining notes are on the crystal's structure and ground state.", "The gap in r²SCAN+rVV10 is typically 20 to 30% too narrow, by our tests.", "With spin–orbit coupling a gap in r²SCAN+rVV10 is usually too narrow, so it needn't be nearer the real one than the gap without."], "structure": {"cell": {"a": 5.914, "c": 11.784}, "sites": [["Al", "8d", 0.2763, 0.25, 0.125], ["Sb", "4a", 0, 0, 0], ["As", "4b", 0, 0, 0.5]], "relaxed_in": "r²SCAN+rVV10", "starting_structure": "a calculated one from the Alexandria database"}, "values": {"formation_energy_with_its_atom_put_in_its_element_eV": 4.19, "the_same_with_no_atom_moved_eV": 4.81, "element_as": "grey As (space group R-3m)", "change_of_net_moment_muB": 1.0}, "ground_state": {"method": "r²SCAN+rVV10", "program": "dft", "energy_above_hull_meV_per_atom": 18, "magnetic_order": "none"}, "notes_on_the_results": {"notes": ["Relaxing moves the nearest atoms: 4 Al by 0.28 Å inwards. The distances that shorten by 0.4 Å or more, to under 3.6 Å, are 2 Al–Al from 3.97 to 3.18 Å.", "The crystal's gap in r²SCAN+rVV10 is 1.52 eV, and the vacancy leaves 1.0 electrons in it, about 0.4 eV above the valence band (from 0.0 to 0.6 eV in this cell), and 1.0 empty states in it, about 0.9 eV above the valence band (from 0.7 to 1.1 eV in this cell). Further empty levels lie down to about 0.2 eV under the conduction band.", "A learned potential (PET-OMat) gave DFT its first guess, and found no other low minimum by pushing the atoms around this vacancy. From the undistorted crystal, DFT reached the same energy."]}, "run_times": {"this_property": ["The learned potential PET-OMat, relaxations of a supercell with a vacancy (63 atoms, 1 defect position): 29 s on 16 vCPUs (Intel Xeon).", "r²SCAN+rVV10 relaxation in a fixed cell, 5 runs (9 k-points): from 26 s (64 atoms, 4 steps) to 51 s (63 atoms, spin-polarised, 5 steps) on 16 vCPUs (AMD EPYC), summing to 3.2 min.", "r²SCAN+rVV10 single point, 6 runs (63 atoms, spin-polarised): from 31 s (9 k-points) to 42 s (16 k-points) on 16 vCPUs (AMD EPYC), summing to 3.6 min.", "r²SCAN+rVV10 single point, 2 runs (8 atoms): 7 s (72 k-points) and 9 s (128 k-points) on 4 vCPUs (Intel Xeon 6975P-C).", "Together these used 2.0 vCPU-hours.", "Its runs, timed or not, include those on the perfect crystal, but not any shared ones behind its element's energy."]}}